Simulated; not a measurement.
{"formula": "K3CoO3", "space_group": "P6_3/m", "property": "effective masses", "method": {"name": "r²SCAN+U without spin–orbit coupling or phonons, as the bare bands' conductivity masses, averaged over each edge's carriers at 300 K", "program": "The DFT code and BoltzTraP2 26.3.1"}, "notes": ["A carrier's mass is the harmonic mean over directions.", "The distance to the next band is the least at one k-point, among the states within 0.1 eV of the edge.", "A density-of-states mass is that of one band with both spins which would hold as many carriers.", "The moments are held in their order, which a real crystal may have lost at 300 K. Another order, even of nearly the same energy, can halve or double a heavy mass.", "Values are capped at 50 mₑ. A heavier mass is only rough, and the interpolation's noise can make it far too light.", "These masses can depend strongly on the U, and with the same U two codes differed by a quarter in one of our tests. Real carriers in such a crystal may hop as small polarons, which are left out.", "Coordinates of k are in the reciprocal axes of the conventional cell.", "The remaining notes are on the crystal's structure and ground state.", "In our tests on oxides, the gap in r²SCAN with a U missed measured ones by 0.5 eV on average, and was about as often too wide as too narrow.", "r²SCAN+U can choose the wrong magnetic order, or give one to a crystal that really has none."], "caution": "Some of these results are doubtful; see the notes after them.", "structure": {"cell": {"a": 7.679, "c": 5.488}, "sites": [["K", "6h", 0.3642, 0.0953, 0.25], ["Co", "2c", "1/3", "2/3", 0.25], ["O", "6h", 0.1189, 0.696, 0.25]], "relaxed_in": "r²SCAN+U (U = 2.3 eV on Co)", "starting_structure": "a calculated one, made by putting other elements into a structure from the Materials Project or the Crystallography Open Database and relaxing it with the learned potential PET-OMat"}, "values": {"electron_mass_mₑ": 26, "electron_masses_by_direction_mₑ": {"in the ab plane": "over 50", "along c": 12}, "electron_density_of_states_mass_mₑ": 22, "effective_density_of_conduction_states_at_300_K_per_cm3": 2.7e+21, "conduction_bottom_at": "near k = (0.33, 0.33, 0.33)", "distance_to_the_next_conduction_band_of_its_spin_eV": 0.0, "distance_to_the_conduction_bottom_of_the_other_spin_eV": 0.1, "hole_mass_mₑ": 19, "hole_masses_by_direction_mₑ": {"in the ab plane": 14, "along c": "over 50"}, "hole_density_of_states_mass_mₑ": 19, "effective_density_of_valence_states_at_300_K_per_cm3": 2e+21, "valence_top_at": "Γ", "distance_to_the_next_valence_band_of_its_spin_eV": 0.0, "distance_to_the_valence_top_of_the_other_spin_eV": 0.61}, "ground_state": {"method": "r²SCAN+U", "program": "dft", "energy_above_hull_meV_per_atom": 13, "magnetic_order": "ferromagnetic"}, "notes_on_the_results": {"notes": ["Electrons, whose edge lies at a point near k = (0.33, 0.33, 0.33): 64 mₑ in the ab plane and 11.9 along c, with a harmonic mean of 25.9. Their density-of-states mass, that of one band with both spins which would hold as many carriers as all their valleys do, is 22.5 mₑ. At the edge's own wavevector, the next band of its spin lies 0.05 eV higher. Among the states within 0.1 eV of the edge, that vertical distance falls to zero. The other spin's edge lies about 0.10 eV higher.", "Holes, whose edge lies at Γ: 13.7 mₑ in the ab plane and 81 along c, with a harmonic mean of 19.0. Their density-of-states mass, that of one band with both spins which would hold as many carriers as all their valleys do, is 18.8 mₑ. Two bands of one spin meet at the edge, to within 5 meV. The other spin's edge lies about 0.61 eV lower.", "HSE06 puts the conduction bottom at Γ, so the electrons' masses may differ from these.", "The remaining notes are on the crystal's structure and ground state.", "The crystal lies 13 meV per atom above another structure of this formula, one built by analogy with a form of K₃MnO₃, in space group C2/m."], "on_the_method": {"known_error": "We have no test on magnets or on bands as narrow as its electrons' and holes', whose masses depend strongly on the functional and the U, and whose real carriers often hop as small polarons."}}, "run_times": {"this_property": ["r²SCAN+U single point with band energies, 6 runs (14 atoms, 252 k-points, spin-polarised): from 13 s (bands at 24 k-points) to 74 s (bands at 320 k-points) on 16 vCPUs (Intel Xeon), summing to 3.1 min.", "BoltzTraP2, band interpolation and Boltzmann transport (14 atoms, 11 bands, 203 irreducible k-points): 6 s on 4 vCPUs (Intel Xeon).", "Together these used 51 vCPU-minutes."]}}